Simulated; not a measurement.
{"formula": "SnGeO4", "space_group": "Cmmm", "property": "point defect", "of": {"defect": "interstitial O"}, "method": {"name": "HSE06 supercell at one k-point, with the atoms held where r²SCAN left them after a search in PBEsol, and corrected for its size", "program": "VASP 6.6.1, with our DFT code for the band gap and the permittivities, and pydefect 0.10.1 for the correction", "known_error": "This sort of defect wasn't checked systematically, but donors' levels deeper than 0.1 eV were 0.3 eV from measured ones on average, and anion vacancies' 0.5 eV."}, "notes": ["Charges from 0 to −2 were calculated, in a supercell of 78 atoms whose images lie 9.7 Å apart. There, at one mean-value k-point, away from Γ, VASP relaxed nine defect structures with PBEsol, and then, with r²SCAN, the best at each charge that the defect held. A relaxation stops, often at its first step in the second functional, once it is predicted to gain under 4 meV more in the first or 8 meV in the second, and that gain is counted. One that runs out of steps may have up to 50 meV left. The size correction (after Kumagai and Oba) uses a static permittivity of 11.7 to 13.8 by axis.", "Only its likeliest places were calculated, so a lower one may have been missed. Only the nearest neighbours are listed, so longer bonds may be left out.", "The remaining notes are on the crystal's structure and ground state.", "The gap of an oxide of Zn, Cd, In or tetravalent Sn in r²SCAN is often half the real one."], "caution": "Some of these results are doubtful; see the notes after them.", "values": {"host_band_gap_eV": 2.97, "stable_charges": [0], "further_charges_may_be_stable": true, "transition_levels": []}, "structure": {"cell": {"a": 6.428, "b": 6.545, "c": 3.043}, "sites": [["Sn", "2a", 0, 0, 0], ["Ge", "2c", 0.5, 0, 0.5], ["O", "4h", 0.2084, 0, 0.5], ["O", "4i", 0, 0.3166, 0]], "relaxed_in": "r²SCAN", "starting_structure": "a calculated one from the Open Quantum Materials Database"}, "ground_state": {"method": "r²SCAN", "program": "our DFT code", "energy_above_hull_meV_per_atom": 51, "magnetic_order": "none"}, "notes_on_the_results": {"notes": ["VASP then ran HSE06 on two of the defect's structures and on the perfect cell, with the atoms held. Those are the states that were stable in r²SCAN or might become so, and the hybrid hasn't tested any other charge. The valence-band top is the perfect cell's highest level, moved by r²SCAN's step from its k-point to the true top, and the gap of 3.0 eV is HSE06's by our DFT code. These values leave out spin–orbit coupling, which hardly changes the ground state's gap.", "The defect is neutral at every Fermi level, with no level found in the gap. No positive state was found to be stable in the gap. No negative state was found to be stable in the gap.", "Counting from the valence-band top, the study from r²SCAN's energies, in the same gap, has no level in the gap.", "At a charge of 0, it has 1 O at 1.47 Å, and one O atom has moved 0.7 Å away from it.", "At a charge of 0, HSE06 leaves a force of 1.2 eV/Å, net of any in the perfect cell, on an atom, so that state might gain up to some tenths of an eV by relaxing.", "No run was made at a positive charge, since the search stops where PBEsol shows no level of the defect's own for more holes, so such a state isn't ruled out.", "HSE06 often makes so wide a gap too narrow, by a few tenths of an eV or, in the widest, by over 2 eV, so levels may lie further from one edge or both than is given, and one just inside the true gap may be missed."]}, "run_times": {"this_property": ["Our DFT code, r²SCAN single point (6 atoms, 128 k-points): 4 s on 4 vCPUs (Intel Xeon 6975P-C).", "Our DFT code, HSE06 single point (6 atoms, 128 k-points): 8 s on 16 vCPUs (Intel Xeon).", "Our DFT code, r²SCAN single point with band energies (6 atoms, 432 k-points, bands at 4 k-points): 6 s on 4 vCPUs (Intel Xeon 6975P-C).", "Our DFT code, r²SCAN DFPT Γ-point phonons, permittivity and Born charges with their ground state (6 atoms, 216 k-points, further k-points of its own for the field's response): 48 s on 4 vCPUs (Intel Xeon 6975P-C).", "pydefect, finite-size charge corrections, 7 runs: 2 to 4 s each on 4 vCPUs, summing to 19 s.", "Its runs, timed or not, include those on the perfect crystal, and the semilocal search for the defect's structures."]}}